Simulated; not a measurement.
{"formula": "La2RhPd2", "space_group": "Amm2", "property": "Bader charges", "method": {"name": "r²SCAN, with Bader's analysis of the density", "program": "our DFT code", "known_error": "In our tests on over 100 crystals, our DFT code's and VASP's mean charges of an element differed by 0.01 e in the median, and by about 0.3 e at most, in perchlorates, where our DFT code's match a calculation with all the electrons."}, "notes": ["Sites are numbered by element in the order of the structure's list, and are given only where an element's atoms differ by 0.05 e or more.", "A Bader charge is not an oxidation state: in a salt it's usually smaller, and in an alloy it also counts how the atoms share the space.", "Our own script averages the atoms' charges, and gives any maximum of the density on a bond between two like atoms of a non-metal or metalloid to those atoms.", "Electrons between the atoms, as in an electride, count as an atom's unless the density has a maximum there."], "structure": {"cell": {"a": 3.875, "b": 3.963, "c": 14.803}, "sites": [["La", "2a", 0, 0, 0], ["La", "2a", 0, 0, 0.2486], ["Rh", "2b", 0.5, 0, 0.4542], ["Pd", "2b", 0.5, 0, 0.6381], ["Pd", "2b", 0.5, 0, 0.8269]], "relaxed_in": "r²SCAN", "starting_structure": "a calculated one from the Alexandria database"}, "values": {"mean_charges_e": {"La": 1.44, "Rh": -0.94, "Pd": -0.98}, "charges_of_unlike_sites_e": {"La1": 1.4, "La2": 1.49, "Pd1": -1.01, "Pd2": -0.94}, "mean_basin_volumes_Å3": {"La": 21.6, "Rh": 21.8, "Pd": 24.4}}, "ground_state": {"method": "r²SCAN", "program": "our DFT code", "energy_above_hull_meV_per_atom": 69, "magnetic_order": "none"}, "run_times": {"this_property": ["Our DFT code, r²SCAN single point with Bader charges (5 atoms, 800 k-points): 42 s on 4 vCPUs (AMD EPYC)."]}}